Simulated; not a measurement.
{"formula": "Ba2Bi2O5", "space_group": "P2_1/c", "property": "point defect", "of": {"defect": "N on O's site", "site": ["O", "2a", 0, 0, 0]}, "method": {"name": "r²SCAN supercell at one k-point, searched from several starting structures in PBEsol, relaxed in VASP, given its energies by single points in our DFT code, corrected for its size, and set against HSE06's band edges, with VASP's changes of energy in a larger supercell of 108 atoms", "program": "VASP 6.6.1 for the supercells' structures, with our DFT code for their energies, our DFT code for the band edges and the permittivity, and pydefect 0.10.1 for the correction", "known_error": "Twenty-four acceptors' levels were 0.26 eV from measured ones on average, and mostly too deep; formation energies were 0.5 eV off for Schottky and Frenkel pairs, nearly all in halides, and a like calculation of neutral oxygen vacancies was 0.8 eV off; those tests had no larger supercell, with which 21 acceptors' error fell from 0.22 to 0.16 eV. All those tests but the oxygen vacancies' had VASP's energies for the supercells, and not our DFT code's. The cells weren't relaxed again in our DFT code, which would usually change the energies only slightly. A capture's relaxation and emission peak are more sensitive to that."}, "notes": ["The remaining notes are on the crystal's structure and ground state.", "With spin–orbit coupling a gap in r²SCAN is usually too narrow, so it needn't be nearer the real one than the gap without."], "caution": "The crystal's structure or ground state is in some doubt; see the notes after the results.", "values": {"host_band_gap_eV": 2.94, "stable_charges": [3, -1], "further_charges_may_be_stable": true, "transition_levels": [{"charges": "+3/-1", "above_valence_band_eV": 1.33, "below_conduction_band_eV": 1.6}], "formation_energy_with_fermi_level_at_valence_band_top_eV": {"+3": -0.72, "+2": 0.98, "+1": 2.67, "0": 3.45, "-1": 4.62}, "formation_energy_with_fermi_level_in_mid_gap_eV": 3.15, "growth_for_these_energies": {"favours_the_defect": "most", "chemical_potentials_from_elements_at_0_K_eV": {"N": -1.03, "O": -2.53}, "in_equilibrium_with": ["elemental Bi", "N₂ gas at 1000 K and 1 bar", "solid Ba₃Bi₂O₆ (structure by analogy)"]}, "unpaired_electrons": {"+3": 2, "-1": 0}, "capture_of_a_carrier": {"charge_before": 0, "captures": "electron", "zero_phonon_line_eV": 1.76, "relaxation_energy_eV": 0.74, "mean_phonon_energy_meV": 38, "huang_rhys_factor": 19.6, "classical_barrier_to_nonradiative_capture_eV": 0.35, "emission_peak_if_radiative_eV": 1.02, "emission_width_at_300_K_eV": 0.5}}, "structure": {"cell": {"a": 7.415, "b": 7.543, "c": 6.167, "beta": 100.4}, "sites": [["Ba", "4e", 0.3664, 0.0759, 0.2243], ["Bi", "4e", 0.1293, 0.6199, 0.2298], ["O", "2a", 0, 0, 0], ["O", "4e", 0.3089, 0.7313, 0.961], ["O", "4e", 0.3138, 0.0874, 0.7567]], "relaxed_in": "r²SCAN", "starting_structure": "a calculated one from the Materials Project"}, "ground_state": {"method": "r²SCAN", "program": "our DFT code", "energy_above_hull_meV_per_atom": 0, "magnetic_order": "none"}, "notes_on_the_results": {"notes": ["Charges from +3 to −1 were calculated, in a supercell of 54 atoms whose images lie 9.7 Å apart. There, at one mean-value k-point, away from Γ, VASP relaxed 84 defect structures with PBEsol, and then, with r²SCAN, the best at each charge that the defect held. A relaxation stops, often at its first step in the second functional, once it is predicted to gain under 4 meV more in the first or 8 meV in the second, and that gain is counted. One that runs out of steps may have up to 50 meV left. The size correction (after Kumagai and Oba) uses a static permittivity of 16 to 69 by axis. Each of three sites of O had its own search through the charges. The numbers here are for the site O1, on which the defect costs least in r²SCAN, to within 0.05 eV, at a charge of +3.", "Aligned by the mean electrostatic potential, HSE06's valence-band top lies 0.47 eV below r²SCAN's, and its conduction-band bottom 0.16 eV above r²SCAN's, whose gap is 2.31 eV with the supercell's settings. These values leave out spin–orbit coupling, which narrows the ground state's gap by 0.12 eV. Unless it is said below, a deep level stays put while those edges move, so its depth changes by that edge's shift.", "The formation energies and levels are from single points in our DFT code with r²SCAN, at the same k-point, on the structures that VASP relaxed: the perfect cell's and the defect's at charges of +3, +2, +1, 0 and −1. The elements' energies are our DFT code's too, as the chemical potentials are. The structures, the spins, the orbitals that decide which states count, the changes in the larger supercell and the relaxation that follows a capture are VASP's. So are r²SCAN's own gap and band edges above. Any other structure's energy is VASP's, plus the two codes' difference at the nearest of those charges.", "With r²SCAN, VASP also relaxed the states that are stable or nearly so in a larger supercell, of 108 atoms whose images lie 12.9 Å apart, and corrected them likewise. That changed their energies by +0.18 eV at +3, +0.07 eV at +2, +0.03 eV at +1, −0.01 eV at 0 and −0.04 eV at −1. The results include those changes, while the structures, the relaxation that follows a capture and any other state's energy are the first cell's. Counting from the valence-band top, the first cell alone gave (+3/−1) at 1.39 eV.", "The level (+3/−1) takes more than one electron at once (negative U), and there the charge +2 lies 0.36 eV higher, +1 lies 0.72 eV higher and 0 lies 0.16 eV higher.", "At a charge of −1, it has 2 Bi at 2.16 Å and 2 Ba at 2.92 Å, where O had 2 Bi at 2.26 Å and 2 Ba at 2.87 Å. At a charge of +3, with two unpaired electrons and 90% of the atoms' spin on one N and one O, it has 1 O at 1.26 Å and 1 Ba at 2.89 Å, where O had 2 Bi at 2.26 Å and 2 Ba at 2.87 Å (of which 1 Ba is now 3.87 Å away and 2 Bi are now 2.80 to 3.33 Å away), and lies 1.4 Å off the site, and one Bi atom has moved 0.8 Å off its site.", "At a charge of +1 it or the atoms near it can rearrange, but the best such structure that was found misses being stable by 0.72 eV where it comes nearest: it has 1 O at 1.45 Å, 2 Bi at 2.41 Å and 2 Ba at 2.94 to 3.02 Å, where O had 2 Bi at 2.26 Å and 2 Ba at 2.87 Å, and lies 0.5 Å off the site, and one O atom has moved 1.4 Å towards the defect's site.", "At a charge of 0 the defect can capture an electron from the conduction-band bottom, which frees 1.76 eV. The atoms then move, by 3.8 amu^½ Å in mass-weighted distance, and give 0.74 eV to phonons, so the emission peaks at 1.02 eV. Of that relaxation, 0.31 eV is the correction for the cell's size, mostly for the ions' polarisation beyond it. The motion and its forces are only those within the cell. By the forces that set off that motion, the phonons' mean energy is 38 meV, and so the Huang–Rhys factor is 20. That makes the band 0.39 eV wide at half its height in the cold, and 0.50 eV at 300 K. The two states' parabolas cross 0.35 eV up, which is the classical barrier to capture without light. Any error in HSE06's gap passes into these energies. This capture is at the level (0/−1), 1.18 eV above the valence-band top and 1.76 eV below the conduction-band bottom. That isn't among the levels above, since the state at a charge of 0 misses being stable by 0.16 eV where it comes nearest. In that state, with one unpaired electron and 59% of the atoms' spin on one N, it has 2 Bi at 2.25 Å and 2 Ba at 2.94 Å, where O had 2 Bi at 2.26 Å and 2 Ba at 2.87 Å. Stiff modes rule the phonons' mean energy, so the Huang–Rhys factor is a lower bound. In our tests in GaN, this method's emission peaks were 0.15 to 0.9 eV too low.", "The levels on the other sites are only for information, and are from r²SCAN's energies in the first supercell, counted from HSE06's valence-band top. On O2 it costs 0.40 eV less in mid-gap, and has (+3/0) unsettled at 1.02 eV; (0/−1) at 1.05 eV. On O3 it costs 0.25 eV more in mid-gap, and has (+3/0) at 1.38 eV; (0/−1) at 1.38 eV.", "N₂ and O₂ are taken as no richer than at 1000 K and 1 bar, and all else is at 0 K. With the Fermi level less than 0.24 eV above the valence-band top its energy is below zero, so it would form until it had pushed the Fermi level back.", "No charge more positive than +3 was calculated, though it may reach one, so a level may be missing, and the formation energy too high. Each charge's spin was chosen in PBEsol, at a k-point that splits degenerate levels, so a higher one may be the true one. Only the nearest neighbours are listed, so longer bonds may be left out. An element's sites are numbered in the order in which the structure lists them. In such a compound of Bi, HSE06's gap may be too wide as well as too narrow, and the levels' depths err with it. The edges' error also passes into the formation energies of charged states, and of those with a shallow or localised carrier.", "The remaining notes are on the crystal's structure and ground state.", "Learned potentials relaxed some other structures of this formula and put them higher, and DFT didn't calculate them, so one may still be lower.", "Without spin–orbit coupling, a wide gap in r²SCAN of an oxide of Bi is typically within about 10% of the measured edge of absorption."]}, "run_times": {"this_property": ["Our DFT code, r²SCAN single point, 7 runs: from 12 s (18 atoms, 36 k-points) to 95 s (54 atoms, 1 k-point, spin-polarised) on 4 vCPUs, summing to 5.8 min.", "Our DFT code, HSE06 single point with band energies (18 atoms, 36 k-points, bands at 6 k-points): 2.6 min on 16 vCPUs (AMD EPYC).", "Our DFT code, r²SCAN single point with band energies (18 atoms, 60 k-points, bands at 4 k-points): 21 s on 4 vCPUs (AMD EPYC).", "Our DFT code, r²SCAN DFPT Γ-point phonons, permittivity and Born charges with their ground state (18 atoms, 48 k-points, further k-points of its own for the field's response): 74 s on 16 vCPUs (AMD EPYC).", "Our DFT code, r²SCAN DFPT Γ-point phonons with their ground state (18 atoms, 160 k-points): 1.9 min on 16 vCPUs (AMD EPYC).", "pydefect, finite-size charge corrections, 96 runs: 2 to 4 s each on 4 vCPUs, summing to 4.2 min.", "Its runs, timed or not, include those on the perfect crystal, and any on an element, but not those behind its hull of competing phases."]}}